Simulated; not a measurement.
{"material": "amorphous SiO₂/largely crystalline HfO₂ with an oxide layer of 75% Dy and 25% Ba", "family": "dipole layers between amorphous silica and largely crystalline hafnia", "design": {"dopant": "Dy", "codopant": "Ba", "share": 25}, "added_cations_1e14_per_cm2": {"Ba": 1.81, "Dy": 5.44}, "method": "Learned potentials made this structure. NEP89 quenched the two films, and PET-MAD relaxed them, and then, with every mass set to 25 u, melted the middle of the stack at 5000 K, held it at 3200 K for 4.5 ps, cooled it to 1400 K in 9 ps and then to 100 K, and relaxed it. r²SCAN in our DFT code at 500 eV (PAW, Γ point, dipole correction) then relaxed it for up to 12 steps, towards 0.12 eV/Å. Atoms tagged 0 stayed where the potentials put them, and those tagged 2 moved as one body. The undoped stacks' and crystalline oxides' values were calculated beforehand in our DFT code, with the same PAW files. A threshold shift is the vacuum step of a blank, which is the same stack with a layer of HfO₂, less this stack's. The learned potential is poor for open 4f shells, so it melted Y in place of Dy, and only the DFT relaxation tells the two apart. There Dy is trivalent, with its 4f electrons held in the core, so their levels are left out of the gap.", "check_against_measurements": "This method missed its check: for six elements, differences between mean shifts were 0.32 V off, where 0.25 was allowed and predicting no change gives 0.44. That supports a large change's direction, and not its size. The other quantities are unchecked. No measured shift was compared for Ba. Measured with Dy alone, in other stacks: about −0.25 V from a 1 nm cap, of which an unknown share reached the interface (Van Elshocht et al., Journal of Vacuum Science and Technology B 27, 209, 2009).", "limits": "There is no silicon channel, gate metal or fixed charge, and the layer was put at the interface by hand. The potentials have no explicit long-range electrostatics. PET-MAD's energies favour large dipoles more than r²SCAN's do, so it probably exaggerates differences between layers. The slab's free faces can set its gap. The melt's height is fixed by an assumed volume for each oxide, which the added thickness mostly repeats.", "note": "This is one small glass. Its step scatters from glass to glass by 0.6 to 1.2 V, depending on the layer, so only the mean of many is a prediction. A state's shares are as our DFT code divides it among the atoms, and another division would give other shares.", "caution": "Some of these results are doubtful; see the notes after them.", "zero_of_the_shifts": "The blank only adds HfO₂ to HfO₂, which should shift nothing, yet its vacuum step lies 0.26 ± 0.05 V from that of the stack with no layer, for an unknown cause. So the zero of these shifts is unsure by about that much, and those from the blank were mostly more negative than the measured ones.", "threshold_shift_of_all_cells_V": {"mean": -0.667, "standard_error": 0.075, "cells": 128, "mean_from_the_stack_with_no_layer": -0.402}, "r2SCAN": {"vacuum_step_hafnia_less_silica_eV": -0.997, "slab_gap_eV": 3.986, "highest_filled_state_shares": {"Si": 0.01, "O": 0.95, "Hf": 0.01, "Dy": 0.03, "Ba": 0.0}, "lowest_empty_state_shares": {"Si": 0.0, "O": 0.39, "Hf": 0.61, "Dy": 0.0, "Ba": 0.0}, "threshold_shift_V": -0.399, "largest_force_left_eV_per_angstrom": 0.096, "dopants": {"Ba": {"effective_coordination_number": 5.28, "oxygen_bond_angstrom": 2.685, "share_of_its_oxygens_on_Si": 0.33, "share_of_its_oxygens_on_Hf": 0.67}, "Dy": {"effective_coordination_number": 4.75, "oxygen_bond_angstrom": 2.235, "share_of_its_oxygens_on_Si": 0.41, "share_of_its_oxygens_on_Hf": 0.5}}, "Si_O_Si_bridges": 44, "oxygens_on_one_Si": 8, "O_O_bonds": 0}, "structure_from_the_learned_potentials": {"cell_angstrom": [10.5, 10.5, 29.0], "elements": "Si O O Si O O O O O O O O O O Si O O O O Si O Si O Si O O O Si O O Si O Si Si O O O O O Si O O Si Si Si Si Si O O O O O O Si Si O O O Si Si Si Si O O O O O O Si Si O O O O Hf O O Hf Hf O O Hf O O O O O Hf Hf O O Hf Hf O O Hf O O O O O Hf O O O Hf Hf Hf O O Hf O O O Hf O O O O O O O O Hf O Hf Hf Hf Hf O O O O O O O O Hf Hf Hf Hf O O O O Dy Ba O O O Dy Dy Dy O Dy O Dy Ba O O O O O", "tags": "1001111100110100100000001010110110011001000101000001100100111100111110012212212222211111122211212111212122211212122211221122112121112212122211111111111111111111111", "positions_angstrom": [[5.927, 6.051, 9.567], [6.033, 1.217, 6.197], [3.886, 8.082, 8.513], [3.711, 5.254, 11.594], [1.447, 0.033, 11.086], [7.968, 9.792, 10.103], [10.082, 0.846, 9.527], [10.467, 4.985, 12.235], [4.447, 2.524, 7.923], [1.002, 2.716, 5.16], [7.134, 5.116, 10.214], [6.112, 2.678, 10.253], [8.086, 0.843, 7.882], [1.619, 8.071, 9.724], [3.244, 1.565, 8.453], [6.092, 9.52, 7.729], [2.268, 5.033, 10.937], [9.304, 9.105, 7.932], [6.905, 5.936, 5.925], [1.547, 9.244, 5.764], [5.449, 5.414, 8.176], [9.769, 4.477, 8.392], [0.288, 3.91, 7.292], [2.596, 6.413, 5.887], [7.768, 1.032, 13.358], [10.462, 9.365, 5.484], [8.18, 3.21, 11.77], [6.982, 0.121, 6.899], [4.303, 3.738, 11.899], [4.677, 6.007, 10.57], [2.14, 1.703, 5.775], [0.829, 2.833, 10.717], [2.92, 7.885, 13.036], [4.805, 9.402, 8.7], [7.857, 9.764, 5.831], [8.695, 3.414, 9.134], [1.463, 8.021, 12.371], [8.753, 5.523, 7.702], [1.642, 5.239, 5.289], [4.664, 2.387, 11.009], [5.622, 3.816, 6.024], [9.032, 7.354, 5.868], [8.516, 5.862, 6.138], [8.756, 2.259, 13.019], [4.952, 2.414, 6.373], [0.356, 1.278, 10.901], [9.152, 8.893, 6.296], [4.192, 6.049, 5.867], [2.104, 0.169, 5.223], [2.278, 7.878, 5.182], [9.487, 4.816, 5.277], [3.378, 2.027, 10.027], [3.081, 8.198, 14.608], [5.515, 5.344, 6.54], [2.284, 7.912, 8.264], [5.199, 9.708, 10.231], [2.138, 6.531, 7.442], [2.01, 1.713, 7.411], [8.872, 10.431, 8.966], [1.084, 8.905, 11.035], [0.751, 4.471, 10.974], [7.531, 3.533, 10.321], [3.814, 0.082, 8.291], [1.738, 9.137, 7.367], [0.037, 5.194, 9.621], [9.938, 1.282, 12.25], [6.564, 7.46, 9.277], [4.804, 1.08, 12.015], [4.984, 9.925, 11.798], [0.465, 4.179, 5.702], [3.65, 2.209, 5.425], [3.674, 9.055, 12.194], [7.31, 10.042, 23.774], [2.062, 3.03, 23.791], [7.469, 8.338, 19.697], [2.062, 10.035, 23.779], [4.505, 6.528, 23.84], [2.196, 8.198, 19.671], [5.934, 3.031, 22.3], [9.749, 3.034, 23.837], [7.309, 3.038, 23.767], [0.689, 10.036, 22.307], [9.751, 6.538, 23.831], [6.962, 9.033, 15.523], [6.199, 5.0, 18.279], [9.343, 8.252, 13.974], [10.232, 9.854, 16.317], [5.234, 3.074, 18.214], [7.53, 4.984, 19.736], [2.061, 6.538, 23.79], [4.505, 3.025, 23.835], [0.691, 3.037, 22.316], [2.104, 4.878, 19.59], [9.078, 1.375, 18.419], [10.074, 4.785, 22.022], [4.77, 10.087, 18.382], [2.098, 8.283, 21.827], [8.673, 9.956, 20.013], [6.15, 10.072, 20.194], [3.888, 1.699, 18.853], [7.346, 8.285, 21.822], [9.997, 6.462, 18.234], [10.072, 8.287, 22.016], [0.842, 6.526, 20.156], [2.101, 4.788, 21.834], [8.604, 8.286, 23.404], [3.354, 1.278, 23.412], [7.506, 1.105, 19.655], [3.427, 8.199, 17.921], [7.348, 4.793, 21.818], [2.172, 1.155, 19.673], [4.504, 10.028, 23.838], [8.778, 4.632, 18.193], [9.751, 10.036, 23.83], [8.601, 1.286, 23.401], [7.344, 1.286, 21.816], [1.324, 0.682, 17.916], [6.161, 6.567, 20.174], [10.073, 1.289, 22.017], [4.818, 1.279, 22.016], [0.845, 10.0, 20.169], [5.96, 8.362, 18.333], [4.823, 4.782, 22.025], [3.353, 8.278, 23.413], [6.542, 3.03, 19.975], [4.822, 6.623, 18.364], [8.601, 4.785, 23.404], [8.815, 8.498, 15.858], [5.935, 10.031, 22.305], [1.305, 3.015, 20.068], [9.098, 3.174, 14.304], [0.971, 5.114, 17.955], [2.098, 1.29, 21.828], [4.821, 8.279, 22.022], [6.254, 1.061, 18.071], [7.311, 6.537, 23.784], [0.843, 8.213, 18.108], [0.692, 6.536, 22.313], [5.94, 6.532, 22.31], [3.356, 4.779, 23.418], [10.086, 10.07, 18.44], [3.982, 10.41, 16.578], [3.364, 9.911, 19.837], [3.735, 4.448, 18.467], [6.083, 9.366, 12.832], [7.098, 5.06, 16.224], [5.885, 0.992, 15.018], [9.18, 6.505, 16.299], [3.606, 6.367, 12.837], [3.376, 6.555, 19.86], [8.337, 9.51, 12.386], [8.965, 6.16, 13.287], [8.6, 7.466, 9.83], [10.015, 8.794, 10.972], [5.6, 7.616, 14.6], [5.304, 6.446, 16.397], [2.161, 9.276, 16.415], [10.35, 2.907, 16.812], [8.748, 8.443, 18.024], [8.697, 6.639, 19.828], [8.031, 7.3, 11.814], [5.892, 3.222, 16.368], [7.03, 6.044, 14.325]]}, "structure_after_r2SCAN": {"cell_angstrom": [10.5, 10.5, 29.0], "elements": "Si O O Si O O O O O O O O O O Si O O O O Si O Si O Si O O O Si O O Si O Si Si O O O O O Si O O Si Si Si Si Si O O O O O O Si Si O O O Si Si Si Si O O O O O O Si Si O O O O Hf O O Hf Hf O O Hf O O O O O Hf Hf O O Hf Hf O O Hf O O O O O Hf O O O Hf Hf Hf O O Hf O O O Hf O O O O O O O O Hf O Hf Hf Hf Hf O O O O O O O O Hf Hf Hf Hf O O O O Dy Ba O O O Dy Dy Dy O Dy O Dy Ba O O O O O", "tags": "1001111100110100100000001010110110011001000101000001100100111100111110012212212222211111122211212111212122211212122211221122112121112212122211111111111111111111111", "positions_angstrom": [[6.009, 6.028, 9.541], [6.033, 1.217, 6.197], [3.886, 8.082, 8.513], [3.774, 5.189, 11.471], [1.464, 0.021, 11.062], [7.956, 9.706, 10.098], [10.016, 0.826, 9.601], [10.689, 4.782, 12.233], [4.447, 2.524, 7.923], [1.002, 2.716, 5.16], [7.136, 5.014, 10.169], [6.167, 2.546, 10.222], [8.086, 0.843, 7.882], [1.592, 8.041, 9.706], [3.244, 1.565, 8.453], [6.092, 9.52, 7.729], [2.373, 4.979, 10.717], [9.304, 9.105, 7.932], [6.905, 5.936, 5.925], [1.547, 9.244, 5.764], [5.449, 5.414, 8.176], [9.769, 4.477, 8.392], [0.288, 3.91, 7.292], [2.596, 6.413, 5.887], [7.914, 0.887, 13.186], [10.462, 9.365, 5.484], [8.224, 3.171, 11.712], [6.982, 0.121, 6.899], [4.372, 3.691, 11.819], [4.775, 6.035, 10.566], [2.14, 1.703, 5.775], [0.914, 2.802, 10.482], [2.964, 7.784, 12.908], [4.805, 9.402, 8.7], [7.857, 9.764, 5.831], [8.723, 3.374, 9.086], [1.479, 7.964, 12.323], [8.753, 5.523, 7.702], [1.642, 5.239, 5.289], [4.717, 2.304, 10.984], [5.622, 3.816, 6.024], [9.032, 7.354, 5.868], [8.516, 5.862, 6.138], [8.788, 2.216, 12.955], [4.952, 2.414, 6.373], [0.406, 1.297, 10.884], [9.152, 8.893, 6.296], [4.192, 6.049, 5.867], [2.104, 0.169, 5.223], [2.278, 7.878, 5.182], [9.487, 4.816, 5.277], [3.414, 1.971, 10.034], [3.225, 8.05, 14.464], [5.515, 5.344, 6.54], [2.284, 7.912, 8.264], [5.268, 9.696, 10.196], [2.138, 6.531, 7.442], [2.01, 1.713, 7.411], [8.837, 10.408, 8.986], [1.093, 8.894, 11.021], [0.863, 4.403, 10.869], [7.554, 3.455, 10.266], [3.814, 0.082, 8.291], [1.738, 9.137, 7.367], [0.018, 5.209, 9.628], [10.18, 1.51, 12.324], [6.692, 7.402, 9.213], [4.83, 1.001, 12.009], [4.99, 9.85, 11.749], [0.465, 4.179, 5.702], [3.65, 2.209, 5.425], [3.663, 8.966, 12.032], [7.486, 9.626, 23.505], [2.238, 2.614, 23.522], [7.632, 7.919, 19.438], [2.239, 9.619, 23.51], [4.682, 6.112, 23.571], [2.363, 7.799, 19.406], [6.111, 2.615, 22.031], [9.926, 2.618, 23.568], [7.486, 2.622, 23.498], [0.866, 9.62, 22.039], [9.928, 6.122, 23.562], [7.101, 8.693, 15.278], [6.429, 4.596, 17.954], [9.473, 7.985, 13.798], [10.327, 9.541, 16.113], [5.405, 2.685, 17.954], [7.713, 4.57, 19.453], [2.238, 6.122, 23.521], [4.682, 2.609, 23.566], [0.868, 2.621, 22.048], [2.274, 4.486, 19.328], [9.261, 1.006, 18.223], [10.251, 4.369, 21.753], [4.94, 9.668, 18.157], [2.275, 7.867, 21.559], [8.822, 9.552, 19.765], [6.31, 9.662, 19.923], [4.075, 1.317, 18.643], [7.523, 7.869, 21.554], [10.161, 6.057, 17.958], [10.249, 7.871, 21.747], [1.007, 6.116, 19.882], [2.278, 4.372, 21.566], [8.781, 7.87, 23.136], [3.53, 0.862, 23.144], [7.661, 0.706, 19.397], [3.606, 7.839, 17.683], [7.524, 4.377, 21.55], [2.358, 0.764, 19.423], [4.681, 9.612, 23.569], [9.011, 4.222, 17.945], [9.928, 9.62, 23.562], [8.778, 0.87, 23.133], [7.521, 0.87, 21.547], [1.494, 0.3, 17.67], [6.331, 6.134, 19.902], [10.25, 0.873, 21.749], [4.995, 0.863, 21.747], [1.014, 9.599, 19.912], [6.139, 7.939, 18.065], [5.0, 4.366, 21.756], [3.53, 7.862, 23.144], [6.714, 2.631, 19.712], [4.99, 6.191, 18.102], [8.778, 4.369, 23.136], [8.941, 8.156, 15.672], [6.112, 9.615, 22.036], [1.467, 2.617, 19.794], [8.89, 3.167, 14.279], [1.177, 4.742, 17.676], [2.274, 0.874, 21.559], [4.998, 7.863, 21.753], [6.434, 0.671, 17.795], [7.488, 6.121, 23.515], [1.004, 7.833, 17.847], [0.869, 6.12, 22.044], [6.117, 6.116, 22.041], [3.533, 4.363, 23.149], [10.235, 9.687, 18.227], [4.13, 10.089, 16.39], [3.528, 9.514, 19.603], [3.937, 4.066, 18.246], [6.063, 9.225, 12.762], [7.264, 4.584, 15.832], [6.0, 0.63, 14.877], [9.322, 6.142, 16.011], [3.594, 6.249, 12.736], [3.538, 6.159, 19.592], [8.312, 9.258, 12.355], [9.061, 5.912, 13.167], [8.731, 7.413, 9.728], [10.026, 8.801, 10.951], [5.648, 7.293, 14.458], [5.383, 6.018, 16.137], [2.282, 8.997, 16.249], [10.566, 2.532, 16.633], [8.924, 8.039, 17.798], [8.867, 6.23, 19.556], [8.139, 7.106, 11.684], [5.931, 2.852, 16.083], [7.077, 5.764, 14.061]]}, "notes_on_the_results": {"known_limit": "Where our DFT code holds a lanthanide's 4f shell in the core, it uses pslibrary's PAW files with an added f projector. That projector was set by agreement with VASP, so a repeat in VASP isn't wholly independent. "}, "run_times": ["melt and quench of 2 cells with the learned potential PET-MAD, 64 runs (163 atoms): 2,041 to 4,757 s each on 4 vCPUs (AMD EPYC, Intel Xeon).", "r²SCAN relaxation in our DFT code, 128 runs (163 atoms): 119 to 1,450 s each on 16 vCPUs (AMD EPYC, Intel Xeon).", "HSE06 single point in our DFT code, 4 runs (163 atoms): 458 to 1,595 s each on 16 vCPUs (AMD EPYC, Intel Xeon)."]}